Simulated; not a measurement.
{"formula": "Rb3Au2TlSb2", "space_group": "Pm", "property": "relaxed structure and formation energy", "method": {"name": "r²SCAN+rVV10", "program": "our DFT code"}, "notes": ["A learned potential took the relaxation's first steps, and DFT finished it. No distortion of lower symmetry was looked for, except any that an order of spins or orbitals brings, so the crystal may be unstable against one.", "The values with spin–orbit coupling rest on a further run, with no atom moved. All the others leave it out. In our tests on six compounds, our DFT code and VASP differed by 0.01 eV per atom on average in the coupling's effect on the formation energy.", "The hull is built from a list of measured and predicted phases of these elements, in the same method. Most of those were relaxed by a learned potential and then loosely by DFT, which in a few left the potential's cell as it was.", "In our tests the cohesive energies of 22 transition metals missed by 0.4 eV per atom on average, and a compound carries its elements' errors in proportion.", "Without spin–orbit coupling, which lowers free atoms of Tl, Pb, Bi and Po, the cohesive energy is too high.", "A label such as Rb1 counts that element's sites, in the structure's order.", "The formation energy is relative to bcc Rb, fcc Au, hcp Tl and rhombohedral Sb.", "Our list of phases has no other structure of this formula, so none was compared.", "Without spin–orbit coupling, a narrow gap in r²SCAN+rVV10 of a compound of Sb, Te, Hg or Tl can be too wide as well as too narrow."], "caution": "Some of these results are doubtful; see the notes after them.", "structure": {"cell": {"a": 6.277, "b": 6.764, "c": 6.924, "beta": 110.29}, "sites": [["Rb", "1a", 0, 0, 0], ["Rb", "1a", 0.3733, 0, 0.6933], ["Rb", "1b", 0.0443, 0.5, 0.3027], ["Au", "2c", 0.5138, 0.2663, 0.1763], ["Tl", "1b", 0.6845, 0.5, 0.6156], ["Sb", "1a", 0.7734, 0, 0.4279], ["Sb", "1b", 0.269, 0.5, 0.8694]], "relaxed_in": "r²SCAN+rVV10", "before_relaxation": {"source": "a calculated one from the Open Quantum Materials Database", "space_group": "Pm", "cell": {"a": 6.52, "b": 6.887, "c": 6.884, "beta": 108.92}, "sites": [["Rb", "1a", 0, 0, 0], ["Rb", "1a", 0.3655, 0, 0.6818], ["Rb", "1b", 0.0357, 0.5, 0.3154], ["Au", "2c", 0.5158, 0.2586, 0.1846], ["Tl", "1b", 0.6836, 0.5, 0.6324], ["Sb", "1a", 0.7781, 0, 0.4346], ["Sb", "1b", 0.2789, 0.5, 0.8893]]}}, "values": {"formation_energy_eV_per_atom": -0.434, "energy_above_hull_meV_per_atom": 42, "cohesive_energy_eV_per_atom": 2.69, "band_gap_eV": 0.25, "gap_is_direct": false, "least_direct_gap_eV": 0.91, "density_g_per_cm3": 6.61, "volume_Å3_per_atom": 34.47, "magnetic_order": "none", "formation_energy_with_spin_orbit_eV_per_atom": -0.42, "band_gap_with_spin_orbit_eV": 0.16, "least_direct_gap_with_spin_orbit_eV": 0.82, "dimensions_of_bonding": 3, "is_polar": true, "nearest_neighbours_Å": {"Au–Sb": 2.64, "Au–Tl": 3.26, "Rb–Au": 3.51, "Rb–Sb": 3.57}, "neighbours": {"Rb1": "4 Au (2 at 3.52 and 2 at 4.08 Å), 5 Rb (4 at 3.67 to 3.94 and 1 at 4.55 Å), 4 Sb (1 at 3.70, 1 at 3.72 and 2 at 4.02 Å) and 2 Tl at 4.33 Å [1 more Sb at 4.73 Å]", "Rb2": "4 Sb (1 at 3.57, 1 at 3.59 and 2 at 3.73 Å), 2 Au at 3.63 Å, 5 Rb (2 at 3.67 to 3.77 and 3 at 4.38 to 4.55 Å) and 2 Tl at 4.03 Å [2 more Au at 4.36 Å]", "Rb3": "4 Au (2 at 3.51 and 2 at 3.71 Å), 3 Tl (1 at 3.63, 1 at 3.85 and 1 at 4.50 Å), 4 Sb (1 at 3.68, 1 at 3.73 and 2 at 4.01 Å) and 4 Rb (2 at 3.94 and 2 at 4.38 Å) [1 more Sb at 4.75 Å]", "Au": "2 Sb at 2.64 and 2.67 Å (170° apart), 1 Au at 3.16 Å, 1 Tl at 3.26 Å and 5 Rb at 3.51 to 4.08 Å [1 more Au at 3.60 Å]", "Tl": "2 Au at 3.26 Å, 4 Sb (1 at 3.48, 1 at 3.61 and 2 at 3.73 Å) and 7 Rb at 3.63 to 4.50 Å", "Sb1 and Sb2": "2 Au at 2.64 to 2.67 Å (73 to 86° apart), 6 Rb at 3.57 to 4.02 Å and 2 Tl at 3.48 to 3.73 Å [more Rb from 4.73 Å]"}, "lowest_mixture_of_other_formulas": [{"formula": "Rb3Au3Sb2", "space_group": "R-3m", "share_of_atoms": 0.5, "formation_energy_eV_per_atom": -0.511, "structure_is_from": "the Materials Project"}, {"formula": "Rb2AuSb", "space_group": "Cmcm", "share_of_atoms": 0.25, "formation_energy_eV_per_atom": -0.575, "structure_is_by_analogy": true}, {"formula": "RbTl2Sb", "space_group": "P2_1/m", "share_of_atoms": 0.25, "formation_energy_eV_per_atom": -0.311, "structure_is_by_analogy": true}], "energy_above_that_mixture_meV_per_atom": 42}, "notes_on_the_results": {"notes": ["With a gap as narrow as this crystal's, r²SCAN+rVV10 can put the wrong valley lowest, as it does in Ge.", "No moments survive from a start with parallel spins.", "The band gap is indirect, from the zone-boundary point k = (0.5, 0.5, −0.5) to Γ. The least direct gap lies at Γ. Here k is in the reciprocal axes of the conventional cell."], "on_the_method": {"known_error": "On compounds with a large volume per atom in our tests, it missed measured formation enthalpies by 0.06 eV per atom and volumes by 1.7% on average. Its competing phases and elements may have used any of our builds. Put on one zero, their energies agreed within 0.13 meV per atom in nine of ten, but about one magnetic run in fifty ended in another state."}}, "run_times": {"relaxation_and_ground_state": ["The learned potential PET-MAD, first guess at the structure, which DFT may not use (8 atoms): 13 s on 4 vCPUs (AMD EPYC).", "Our DFT code, r²SCAN+rVV10 single point, 3 runs (8 atoms): from 14 s (48 k-points) to 32 s (150 k-points) on 4 vCPUs (Intel Xeon), summing to 68 s.", "Our DFT code, r²SCAN+rVV10 single point (8 atoms, 192 k-points): 18 s on 16 vCPUs (Intel Xeon).", "Our DFT code, r²SCAN+rVV10 relaxation (8 atoms, 72 k-points, 9 steps): 28 s on 16 vCPUs (Intel Xeon).", "Our DFT code, r²SCAN+rVV10 single point with band energies (8 atoms, 80 k-points, bands at 126 k-points): 14 s on 16 vCPUs (AMD EPYC).", "Our DFT code, r²SCAN+rVV10 single point with band energies (8 atoms, 80 k-points, bands at 10 k-points): 19 s on 4 vCPUs (Intel Xeon).", "Our DFT code, r²SCAN+rVV10+SOC single point with band energies (8 atoms, 48 k-points, bands at 12 k-points): 16 s on 16 vCPUs (Intel Xeon).", "Together these used 27 vCPU-minutes."]}}